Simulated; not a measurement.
{"series": "Scattering at RhSi(010), with adsorbed oxygen", "what_changes": "its amount", "about": "These values are gathered from the members' own records, and the series may have further members that aren't given here. A pair of members is compared in the methods that have both. The methods disagree on it if two put it in opposite orders, each by more than any stated margin, and it's otherwise too close to tell if one is within that margin. Signs are counted likewise. A percentage is null where the mean size is within the margin. Agreement between methods doesn't show that they're right.", "quantities": [{"quantity": "drift_lost", "methods_and_checks": ["Plane-wave PAW DFT in the DFT code gave the probabilities with which the face reflects each Bloch state at the Fermi level of a half-infinite crystal into each other one. Boltzmann's equation then gave what that costs a current along the face, with the crystal's own band velocities and one mean free path for all states. Nothing is fitted. Structures were relaxed in r²SCAN (with rVV10 under a sheet), in cells about 1 nm wide, but for steps and ordered layers. A learned potential first relaxed any defects and roughness, and annealed or melted any cover that was laid at random, which may have ordered. All methods share those structures. Faces and their endings were chosen by their geometry, and not by their energies. drift_lost is 0 for a face that keeps every electron's velocity along it, and 1 for a diffuse one, and it passes 1 where electrons are turned back. One minus it is the specularity that gives a thick film the same resistivity under Fuchs' boundary condition on this crystal's own Fermi surface. That isn't the one that the free-electron formula would fit, nor the share that keeps its wavevector. The added resistivity times the thickness is for one such face on a film that is much thicker than the mean free path, and doesn't depend on that path. Both are means over the current's directions in the face, unless one is named. A point defect's cross-section is the rise in drift_lost over the flat bare face's, times the area for each defect. The atoms are frozen. Left out are roughness on scales beyond the cell, any conduction by surface states or by a covering layer itself, collisions while an electron lingers at the face, and a thin film's own quantised bands. This method missed its lab check. The main method differed from 14 measured rises in resistivity of thin single-crystal films, of 6 elemental metals, by a factor of 1.8 on average (all too low), with a guessed roughness or cover and the other face diffuse. In the one magnet it was over fourfold too low. It differed from 12 measured effects of covering or roughening a face by a factor of 2.0 on average, and on differences between one metal's covers did hardly better than predicting none. Nearly all of those measurements are from one laboratory. No compound has a firm check. Earlier calculations of scattering at faces missed too. For adsorbates in eight small cells, a cutoff of 570 eV, a thicker slab and a denser self-consistent mesh each moved drift_lost by at most 1.5%, four times the summed k-points by at most 3% (but one bare face's by 7%), and a deeper and finer relaxation by at most 6%. Cells 1.5 times as wide moved it by at most 3% for four rough faces and by +13% for an oxidised one, and raised four lone adsorbates' cross-sections by 0 to 23%. A smearing of 0.2 eV can itself change a face's reflections. Quantum wave packets, in tight-binding models fitted to DFT, were run on wide unrelaxed films 4 to 10 nm thick, with a lifetime of 15 fs. Their rise over the bulk's resistivity was the following multiple of this model's for the same finite film: 1.07 to 1.4 for rough Cu(111) and Cu(100), 1.4 to 1.6 for rough Rh(111), 1.6 to 2.4 for rough Mo(100), 0.8 to 0.9 for flat Cu(111), 1.2 to 1.3 for flat Rh(111), and 1.6 to 1.9 for flat Mo(100). On flat Cu(100) they gave a rise of 2 to 4%, where this model gives under 0.5%."], "members": [{"member": "flat and bare", "r²SCAN": 0.73, "PBEsol": 0.733, "LAK": 0.698}, {"member": "one adsorbed O in the cell", "note": "It has one in each 141 Å².", "r²SCAN": 0.859, "PBEsol": 0.851, "LAK": 0.828}, {"member": "about 8 O atoms on each nm², laid at random and annealed", "note": "Its two samples' drift_lost differs by 0.10.", "r²SCAN": 0.949, "PBEsol": 0.945, "LAK": 0.935}, {"member": "about 16 O atoms on each nm², laid at random and annealed", "note": "Its two samples' drift_lost differs by 0.06.", "r²SCAN": 0.917, "PBEsol": 0.911, "LAK": 0.896}], "agreement": {"margin": 0.02, "all methods": {"on_each_member's_sign": {"agree": 4, "disagree": 0}, "on_each_pair's_order": {"agree": 6, "disagree": 0}}, "PBEsol against r²SCAN": {"on_each_member's_sign": {"agree": 4, "disagree": 0}, "on_each_pair's_order": {"agree": 6, "disagree": 0}, "mean_difference": -0.00375, "mean_absolute_difference_as_percent_of_the_mean_size": 0.6, "mean_absolute_difference_in_changes_between_members_as_percent_of_their_mean_size": 4.9}, "LAK against r²SCAN": {"on_each_member's_sign": {"agree": 4, "disagree": 0}, "on_each_pair's_order": {"agree": 6, "disagree": 0}, "mean_difference": -0.0245, "mean_absolute_difference_as_percent_of_the_mean_size": 2.8, "mean_absolute_difference_in_changes_between_members_as_percent_of_their_mean_size": 9.0}}}]}